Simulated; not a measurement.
{"formula": "Ge3N4", "space_group": "Fd-3m", "property": "the gap in a hybrid that is tuned to an exact condition in this crystal", "method": {"name": "an optimally tuned hybrid, starting from the crystal as relaxed in r²SCAN", "program": "Our DFT code; Quantum ESPRESSO 7.5 and the patched development version 8.0dev_s227 for the tuning; Wannier90 4.0.3", "run_in": "an optimally tuned hybrid with spin–orbit coupling", "in_general": "It is a PBE-based variant of Wing et al.'s hybrid (arXiv:2012.03278). Exact exchange has a share 1/ε∞ at long range. At short range it is tuned until removing an electron from a valence Wannier function costs its level's depth. Elements beyond Ni bring spin–orbit coupling. On 16 simple solids' measured cells, ours missed measured gaps by 0.13 eV on average, 0.4 at worst, allowing for omitted zero-point motion. Quantum ESPRESSO gives the energies, Wannier90 the function, pydefect the images' term and our DFT code the bands. Our own scripts find the share and the function's level and spread, and take spin–orbit coupling and off-mesh edges from a simpler hybrid.", "caveats": ["With r²SCAN's permittivity in place of a hybrid's, this version's gaps lay 0.1 eV under the published method's on average in 16 solids, and 0.3 eV under at most."]}, "notes": ["The crystal as relaxed in r²SCAN was calculated, with no atom moved, in a hybrid based on PBE whose share of exact exchange changes smoothly with the distance between electrons, from one value to another, and is half-way at 1.3 Å. That distance, set by a range parameter of 0.2 per bohr, is held fixed. Quantum ESPRESSO and Wannier90 tuned the share, and our DFT code gave the bands.", "The share at short range was tuned on a Wannier function of the topmost isolated valence bands (12 per formula unit), the one whose mean level was highest in a first trial. Its centre is at N, and its spread is 1.58 Å²."], "structure": {"origin_choice": 2, "cell": {"a": 8.215}, "sites": [["Ge", "8a", 0.125, 0.125, 0.125], ["Ge", "16d", 0.5, 0.5, 0.5], ["N", "32e", 0.2581, 0.2581, 0.2581]], "relaxed_in": "r²SCAN", "starting_structure": "a calculated one from the Materials Project"}, "values": {"band_gap_by_the_optimally_tuned_hybrid_in_eV": 3.53, "excess_of_the_least_direct_gap_over_the_band_gap_by_the_optimally_tuned_hybrid_in_eV": 0.04, "tuned_share_of_exact_exchange_at_short_range_in_%": 19, "spread_of_the_Wannier_function_that_it's_tuned_on_in_Å²": 1.58}, "notes_on_the_results": {"notes": ["At long range the share is 15.8%, the inverse of the electronic permittivity, which by perturbation theory in r²SCAN is 6.31.", "In exact theory, taking an electron out of the highest filled level costs just that level's depth. A solid's bands are too spread out to show whether a hybrid obeys this, so it is asked of the function. In a cell of 56 atoms, with 0.40 eV added for the hole's periodic images, taking the electron out cost 0.03 eV more than the depth at a share of 18%, and 0.23 eV less than the depth at a share of 26%. A straight line through those gives the tuned share, 19.0%. An error of a tenth in the images' term would move that by 1.2 points.", "Band gap in the tuned hybrid, with spin–orbit coupling: 3.53 eV, indirect, from a point near k = (0.56, 0.56, 0) to Γ. The least direct gap is 3.57 eV, at Γ. Without the coupling the band gap is 3.55 eV. Here k is in the reciprocal axes of the conventional cell."]}, "run_times": {"this_calculation": ["Our DFT code, r²SCAN DFPT permittivity and Born charges with their ground state (14 atoms, 5×5×5 k-mesh, 8×8×8 k-mesh for the field's response in a reduced basis): 3.0 min on 16 vCPUs (Intel Xeon).", "pydefect, image-charge correction: 2 s on 4 vCPUs (AMD EPYC).", "Our DFT code, PBE-based global hybrid single point with band energies (14 atoms, 4×4×4 k-mesh, bands at 1 k-point): 12 s on 16 vCPUs (AMD EPYC).", "Our DFT code, range-separated hybrid single point (14 atoms, 4×4×4 k-mesh): 7 s on 16 vCPUs (AMD EPYC).", "Our DFT code, r²SCAN+SOC single point with band energies (14 atoms, 4×4×4 k-mesh, with a search for the band edges over many further k-points): 1.8 min on 16 vCPUs (Intel Xeon).", "Our DFT code, PBE-based global hybrid+SOC single point with band energies (14 atoms, 4×4×4 k-mesh, bands at 1 k-point): 78 s on 16 vCPUs (AMD EPYC)."]}}